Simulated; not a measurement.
{"step": "Si• + HCl → Si–Cl + H", "site": "a dangling bond on Si, backed by three O", "place": "4.6 Å into the amorphous SiO₂ from interface 1, the Si face, (0001), of 4H-SiC under SiO₂", "stack": "SiO₂ on the polar faces of 4H-SiC", "series": ["a molecule that passivates one dangling bond and frees an H atom (at H189, a dangling bond on Si, backed by three O) in a stack of SiO₂ on the polar faces of 4H-SiC, by the molecule", "the step X• + HCl → X–Cl + H (X is the site's own atom), at the dangling bonds in a stack of SiO₂ on the polar faces of 4H-SiC"], "model": "The clean cell has 282 atoms and is 11.1 × 11.1 Å in the plane. It repeats 15 Å of 4H-SiC and 11 Å of amorphous SiO₂, with no vacuum. In the plane the 4H-SiC has r²SCAN's lattice constant (a = 3.078 Å). The film is one small, fully bonded network of about 2.2 g/cm³, which stands in for the glass. Interface 1 has 11 Si–O bonds to the film, with one C adatom on three Si. Interface 2 has eight C–Si and three C–O bonds to the film. The cell is one of 48 networks that were annealed by switching bonds under a model of springs, with eight H atoms on chosen sorts of site. The learned potential PET-MAD relaxed the lowest, and r²SCAN chose among eight for a low energy, a clean gap, a small field in the channel and a usual density. The cell was aged until 47 anneals and pushes with PET-MAD proposed nothing that r²SCAN put 0.01 eV lower. r²SCAN then relaxed its atoms and its period. A real interface has many local structures, and this is only one.", "method": "Plane-wave PAW DFT in our DFT code, with waves that fade out about a cutoff of 510 eV and end at 561, the one k-point (¼, ¼, ¼) and 0.01 eV of Gaussian smearing. A model of springs sketched routes for this step, with its possible partners and the sides from which they meet. A learned potential followed those, and proposed 3 routes. The meta-GGA r²SCAN took a single point at each one's top, and relaxed the ends of each, with all atoms free in a fixed lattice. It ran a climbing-image nudged elastic band of five inner images on 2 of them, and the one with about the lowest top is given, with a preference for the named bonds and for low ends. The screened hybrid HSE06 then relaxed that route's ends and band again. The values in the double range-separated hybrid HISS and the long-range corrected hybrid LC-ωPBE are single points on HSE06's structures. The values in r²SCAN+rVV10 and the GGA RPBE are single points on r²SCAN's structures. The periodic images of each stage's fitted dipole are removed by this study's own model of layered dielectrics. Every functional's start, top and end were solved with a search for lower electronic states. This is one step at one site of one model, and another mechanism can be lower. The energies have no vibrations, tunnelling or temperature.", "known_errors": "Against 10 measured activation energies of H₂'s reaction with dangling bonds and of the H's loss, with zero-point terms, HSE06 was 0.35 eV off on average (16% of their size). That missed our marks, but beat predicting no change between like cases. The others' mean misses were: HISS 0.36 eV (17%), r²SCAN 0.39 eV (18%). At the Si and Ge of a channel, its barriers counted from H₂ in the gas were on average 0.33 eV too low (21%), and its energies to free an H atom 0.48 eV too high (18%). Some of the measured barriers count from H₂ dissolved in the oxide, which could move that first error by 0.1 eV (6%) either way. Those are all in Si, SiGe, SiC or SiO₂, and no other material's, passivant's or step's energy was checked. In 162 cases drawn at random, a wider search from another seed found a top over 0.1 eV lower in r²SCAN for 11, by up to 1.05 eV (65% of its barrier). In 124 cases, VASP's r²SCAN barrier on the same structures differed by 0.01 eV on average (0.9%). A site alone was relaxed once from the clean stack's structure, with no search for lower forms. ", "notes": ["In HSE06 the top still has the end's bonds unstretched. They change between other images, where a top of their own wasn't climbed, and could be higher."], "conventions": "The reaction energy is the end's less the start's. Each is this route's own local minimum, with the reactants or the products side by side, and their lowest form can lie well under it. Atoms keep their numbers in the clean stack, but for added ones and the site's own H, which follow those, and z runs across the layers. Each near atom is given in one periodic image, so a bond may cross the cell's edge. An IAO charge is an atom's charge in our DFT code's intrinsic atomic orbitals.", "bonds_in_HSE06": {"broken": ["Cl283–H284"], "formed": ["Si188–Cl283"]}, "barrier_eV": {"HSE06": 0.42, "HISS": 0.43, "LC-ωPBE": 0.43, "r²SCAN": 0.4, "r²SCAN+rVV10": 0.4, "RPBE": 0.46}, "reverse_barrier_eV": {"HSE06": 0.62, "HISS": 0.73, "LC-ωPBE": 0.73, "r²SCAN": 0.58, "r²SCAN+rVV10": 0.6, "RPBE": 0.43}, "reaction_energy_eV": {"HSE06": -0.19, "HISS": -0.3, "LC-ωPBE": -0.3, "r²SCAN": -0.18, "r²SCAN+rVV10": -0.2, "RPBE": 0.03}, "eV over the neutral dangling bond alone and HCl in the gas": {"start": {"HSE06": 0.19, "HISS": 0.16, "LC-ωPBE": 0.26, "r²SCAN": -0.06, "r²SCAN+rVV10": -0.33, "RPBE": 0.56}, "top": {"HSE06": 0.62, "HISS": 0.6, "LC-ωPBE": 0.69, "r²SCAN": 0.35, "r²SCAN+rVV10": 0.07, "RPBE": 1.03}, "end": {"HSE06": 0.0, "HISS": -0.14, "LC-ωPBE": -0.04, "r²SCAN": -0.23, "r²SCAN+rVV10": -0.53, "RPBE": 0.59}}, "eV over the neutral passivated site alone and a free H atom": {"start": {"HSE06": 0.28, "HISS": 0.37, "LC-ωPBE": 0.39, "r²SCAN": 0.13, "r²SCAN+rVV10": 0.07, "RPBE": 0.18}, "top": {"HSE06": 0.71, "HISS": 0.81, "LC-ωPBE": 0.82, "r²SCAN": 0.53, "r²SCAN+rVV10": 0.47, "RPBE": 0.65}, "end": {"HSE06": 0.09, "HISS": 0.08, "LC-ωPBE": 0.09, "r²SCAN": -0.05, "r²SCAN+rVV10": -0.13, "RPBE": 0.21}}, "reaction_energy_between_the_separated_parts_eV": {"HSE06": -0.09, "HISS": -0.21, "LC-ωPBE": -0.13, "r²SCAN": -0.19, "r²SCAN+rVV10": -0.4, "RPBE": 0.38}, "agreement_of_the_functionals": {"spread_of_the_barrier": "0.06 eV, or 14% of HSE06's barrier", "all_give_the_reaction_energy_one_sign": false}, "paths": {"HSE06": {"distance_along_it_angstrom": [0.0, 1.1, 2.43, 3.57, 4.6, 5.6, 6.72], "uncorrected_energy_eV": [0.0, 0.11, 0.42, 0.24, -0.04, -0.13, -0.19], "lengths_angstrom": {"Si188–Cl283": [3.37, 2.83, 2.07, 2.03, 2.01, 2.01, 2.01], "Cl283–H284": [1.34, 1.78, 2.08, 2.26, 2.55, 3.28, 4.32]}}, "r²SCAN": {"distance_along_it_angstrom": [0.0, 1.16, 2.45, 3.47, 4.55, 5.56, 6.71], "uncorrected_energy_eV": [0.0, 0.15, 0.4, 0.24, -0.03, -0.12, -0.18], "lengths_angstrom": {"Si188–Cl283": [3.35, 2.78, 2.08, 2.03, 2.02, 2.02, 2.02], "Cl283–H284": [1.36, 1.81, 2.1, 2.24, 2.5, 3.25, 4.31]}}}, "hydrogen's_vibrations_in_r²SCAN": {"moving_atoms_with_all_others_held": ["H284"], "harmonic_modes_per_cm": {"start": [539, 588, 1826], "top": [252, 402, 841], "end": [224, 282, 322]}, "note": "The top's unstable mode needs atoms that are held here, so it isn't among these, and the top's zero-point term keeps a mode too many.", "zero_point_energy_to_add_eV": {"barrier": {"H": -0.09, "D": -0.064}, "reverse_barrier": {"H": 0.041, "D": 0.029}, "reaction_energy": {"H": -0.132, "D": -0.093}}}, "rates": {"about": "Estimates as (kT/h) exp(−barrier/kT), with any zero-point term above, and with no entropy or tunnelling. They are for atoms that already lie as at that end, so the supply of a reactant isn't in them. A barrier under 0.15 eV has none, nor has a path with no top between its ends, or an end that is held or that lies over a dip. The isotope ratio is from the harmonic partition functions of the modes above. An error of 0.1 eV is a factor of 18 at 125 °C, and of 6 at 400 °C.", "forward at 125 °C": {"log10_per_second": {"HSE06": 8.7, "HISS": 8.6, "LC-ωPBE": 8.6, "r²SCAN": 9.0, "r²SCAN+rVV10": 9.0, "RPBE": 8.2}, "spread_in_decades": 0.8, "rate_over_that_with_D_for_every_moving_H": 1.7}, "forward at 400 °C": {"log10_per_second": {"HSE06": 10.7, "HISS": 10.6, "LC-ωPBE": 10.6, "r²SCAN": 10.8, "r²SCAN+rVV10": 10.8, "RPBE": 10.4}, "spread_in_decades": 0.4, "rate_over_that_with_D_for_every_moving_H": 1.3}, "reverse at 125 °C": {"log10_per_second": {"HSE06": 4.6, "HISS": 3.2, "LC-ωPBE": 3.2, "r²SCAN": 5.1, "r²SCAN+rVV10": 4.8, "RPBE": 7.0}, "spread_in_decades": 3.8, "rate_over_that_with_D_for_every_moving_H": 0.8}, "reverse at 400 °C": {"log10_per_second": {"HSE06": 8.2, "HISS": 7.4, "LC-ωPBE": 7.4, "r²SCAN": 8.5, "r²SCAN+rVV10": 8.3, "RPBE": 9.6}, "spread_in_decades": 2.2, "rate_over_that_with_D_for_every_moving_H": 0.9}}, "electrons_in_HSE06": {"gap of 4H-SiC, eV": 3.13, "start": {"iao_charges": {"Cl283": -0.23, "H284": 0.13, "Si188": 1.46}, "hirshfeld_spins": {"Si188": 0.5, "Cl283": 0.16, "H284": 0.1}, "localised orbitals over the valence edge of 4H-SiC": [{"eV": -1.81, "spin": "down", "filling": 1.0, "largest_shares": {"Cl283": 0.34}}, {"eV": 0.03, "spin": "up", "filling": 1.0, "largest_shares": {"Si188": 0.34, "H284": 0.22, "Cl283": 0.15, "O274": 0.07}}, {"eV": 3.0, "spin": "down", "filling": 0.0, "largest_shares": {"Si188": 0.33, "H284": 0.25, "Cl283": 0.15, "O274": 0.06}}]}, "top": {"iao_charges": {"Cl283": -0.21, "H284": -0.02, "Si188": 1.62}, "hirshfeld_spins": {"H284": 0.48, "Cl283": 0.23, "Si188": 0.08}, "localised orbitals over the valence edge of 4H-SiC": [{"eV": -2.62, "spin": "down", "filling": 1.0, "largest_shares": {"Cl283": 0.18, "O276": 0.04}}, {"eV": -0.35, "spin": "up", "filling": 1.0, "largest_shares": {"H284": 0.45, "Cl283": 0.35}}, {"eV": 3.35, "spin": "down", "filling": 0.0, "largest_shares": {"H284": 0.52, "Cl283": 0.22}}]}, "end": {"iao_charges": {"Cl283": -0.27, "H284": 0.01, "Si188": 1.66}, "hirshfeld_spins": {"H284": 0.82}, "localised orbitals over the valence edge of 4H-SiC": [{"eV": -2.08, "spin": "down", "filling": 1.0, "largest_shares": {"Cl283": 0.31, "O259": 0.05}}, {"eV": -1.41, "spin": "up", "filling": 1.0, "largest_shares": {"H284": 0.7}}]}}, "ends_in_HSE06": {"start": [{"atom": "Cl283", "bonds_angstrom": {"H284": 1.343}}, {"atom": "H284", "bonds_angstrom": {"Cl283": 1.343}}, {"atom": "Si188", "bonds_angstrom": {"O274": 1.601, "O276": 1.614, "O224": 1.652}, "bond_angles_degrees": [106.1, 108.7, 109.9]}], "end": [{"atom": "Cl283", "bonds_angstrom": {"Si188": 2.014}}, {"atom": "H284", "bonds_angstrom": {}}, {"atom": "Si188", "bonds_angstrom": {"O274": 1.596, "O276": 1.606, "O224": 1.646, "Cl283": 2.014}, "bond_angles_degrees": [105.8, 106.9, 108.0, 109.2, 111.4, 115.1]}]}, "near_atoms_in_HSE06_angstrom": {"start": {"H284": [0.81, 0.65, 1.26], "Si188": [1.99, -0.66, 0.14], "Cl283": [0.46, 1.42, 2.3], "O248": [-0.04, -1.06, -1.64], "O224": [2.37, -0.39, -1.45], "O274": [1.55, -2.19, 0.31], "O259": [-1.51, -1.05, 1.82], "O264": [-1.48, 1.1, -1.98], "O281": [-2.43, -1.05, -0.74], "Si205": [1.25, -0.75, -2.56], "O235": [0.6, 2.55, -1.24], "Si199": [0.6, -3.45, 0.09], "O276": [3.3, -0.46, 1.06], "O245": [2.86, 2.41, -0.04], "Si218": [1.69, 3.44, -0.46], "O236": [-1.86, 3.43, -1.01], "O231": [-2.89, 0.99, 2.71], "O254": [1.04, 4.08, 0.84], "O275": [-1.42, -0.22, 4.48], "Si203": [4.79, -0.6, 0.42], "O247": [5.03, 0.81, -0.35], "O244": [4.81, -1.9, -0.55], "O249": [1.14, 0.32, 5.3], "O228": [0.0, 2.52, 5.25], "O221": [-3.85, 4.36, 0.61], "O268": [5.13, 2.92, 1.2]}, "top, those over 0.1 Å from the start": {"H284": [0.0, 0.0, 0.0], "Si188": [1.9, -0.6, 0.36], "Cl283": [0.99, 0.72, 1.68], "O248": [-0.15, -1.28, -1.82], "O224": [2.14, -0.31, -1.26], "O274": [1.36, -2.09, 0.49], "O276": [3.35, -0.58, 1.05], "O254": [0.98, 3.93, 0.93], "O244": [4.87, -1.9, -0.63]}, "end, those over 0.1 Å from the start": {"H284": [-3.46, 1.45, 0.08], "Si188": [1.97, -0.65, 0.23], "Cl283": [0.66, 0.61, 1.09], "O248": [-0.07, -1.14, -1.68], "O224": [2.29, -0.37, -1.36], "O254": [0.95, 3.92, 0.9]}}, "other_routes_in_r²SCAN": ["Its top lies 0.13 eV over the given one's."], "run_times": ["r²SCAN relaxation in our DFT code (282 atoms): 48 s on 16 vCPUs (AMD EPYC).", "r²SCAN single point with a search for lower states in our DFT code, 6 runs (281 to 283 atoms): 100 to 488 s each on 16 vCPUs (AMD EPYC, Intel Xeon).", "sketches of the reaction's routes from a model of springs: 2 s on 2 vCPUs (AMD EPYC).", "searches for saddles and their ends with a learned potential, and not DFT (283 atoms): 84 s on one shared H100.", "r²SCAN single point in our DFT code, 3 runs (283 atoms): 71 to 264 s each on 16 vCPUs (AMD EPYC, Intel Xeon).", "r²SCAN relaxation of a reaction's end in our DFT code, 8 runs (281 to 283 atoms): 70 to 575 s each on 16 vCPUs (AMD EPYC, AMD EPYC 9755, Intel Xeon, Intel Xeon 6975P-C).", "r²SCAN elastic band in our DFT code, 2 runs (283 atoms): 3,827 to 3,930 s each on 16 vCPUs (AMD EPYC 9755).", "HSE06 relaxation in our DFT code (282 atoms): 221 s on 16 vCPUs (AMD EPYC).", "HSE06 single point with a search for lower states in our DFT code, 2 runs (281 to 282 atoms): 29 to 37 s each on one H200.", "HSE06 relaxation of a reaction's end in our DFT code, 3 runs (282 to 283 atoms): 415 to 935 s each on 16 vCPUs (Intel Xeon, Intel Xeon 6975P-C).", "HSE06 elastic band in our DFT code (283 atoms): 14,425 s on 32 vCPUs (Intel Xeon).", "HSE06 single point with a search for lower states in our DFT code, 3 runs (283 atoms): 36 to 38 s each on one H100.", "HSE06 relaxation of a reaction's end in our DFT code (281 atoms): 16 s on one H200.", "HSE06 single point with a search for lower states in our DFT code (282 atoms): 908 s on 32 vCPUs (AMD EPYC).", "HISS single point with a search for lower states in our DFT code, 3 runs (283 atoms): 47 to 48 s each on one H100.", "HISS single point with a search for lower states in our DFT code, 2 runs (281 to 282 atoms): 45 to 53 s each on one H200.", "HISS single point with a search for lower states in our DFT code (282 atoms): 790 s on 32 vCPUs (AMD EPYC).", "RPBE single point with a search for lower states in our DFT code, 6 runs (281 to 283 atoms): 81 to 356 s each on 16 vCPUs (AMD EPYC, Intel Xeon).", "r²SCAN+rVV10 single point with a search for lower states in our DFT code, 6 runs (281 to 283 atoms): 80 to 452 s each on 16 vCPUs (AMD EPYC, Intel Xeon).", "LC-ωPBE single point with a search for lower states in our DFT code, 4 runs (282 to 283 atoms): 60 to 71 s each on one H100.", "LC-ωPBE single point with a search for lower states in our DFT code, 2 runs (281 to 282 atoms): 68 s each on one H200.", "r²SCAN displacements of hydrogen in our DFT code, 3 runs (283 atoms): 337 to 513 s each on 16 vCPUs (AMD EPYC, Intel Xeon)."]}